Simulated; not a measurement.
{"film": "Mo", "face": "Mo(111)", "precursor": "MoF6", "co_reactants": ["H2O"], "about": "A calculated cycle of thermal atomic layer deposition (ALD), in growth on one face of the film itself, so it says nothing of nucleation on another material. Its values are calculated, and use a measurement only where they say so. The precursor and the process may never have been tried, and volatility wasn't calculated. * marks an adsorbed species, (g) a gas and (s) a solid. Formulas show which atoms are joined, and no multiple bonds.", "caveat": "In rev-vdW-DF2's tests of this slab with Cl, CO and an adatom, a finer k-mesh than the energies' moved an energy of adsorption by up to 0.03 eV (1.5%), a wider cell (where the site was the same) by 0.010 eV (0.6%), and more held layers by 0.06 eV (3.7%), where the percentages are of those energies' mean size.", "series": ["Thermal ALD on Mo(111) with H2O, in which the metal's precursor changes", "Thermal ALD on Mo(111) from MoF6, in which the co-reactant changes", "Thermal ALD from MoF6 and H2O, in which the film or its face changes"], "conditions": "MoF6 at 10 Pa for 2 s, then H2O at 100 Pa for 10 s, each followed by 5 s in vacuum.", "method": {"slab": "The slab was cut from the crystal at rev-vdW-DF2's lattice (a = 3.149 Å), and is 9.7 Å thick, with its lowest 50% of atoms held. In rev-vdW-DF2 its surface energy is 8% above that of the lowest face that was tried, (110).", "dft": "Plane-wave PAW DFT in our DFT code. Each adsorbed fragment and each step was calculated alone on a slab about 11 to 14 Å wide. Learned potentials proposed poses and paths, and rev-vdW-DF2 gave the structures and the adsorbates' harmonic vibrations. r²SCAN+rVV10, optB88-vdW and RPBE are single points on those. optB88-vdW is close kin to rev-vdW-DF2, so their agreement shows little. RPBE has no dispersion, and can leave a molecule unbound on those structures, which acts as a false barrier to its landing, so its kinetics means little for bulky precursors.", "network": "The steps were listed by rule: the loss of each ligand, the scissions of small fragments, chosen transfers of H and of ligands, and the ways to volatile products. A step outside that list may be faster. A metal complex or silane that any of our cycles doses is taken only in the pose in which it lands, even where a step makes it on the face. Some have a form that is lower by 0.2 to about 2 eV, so such a step can be far too slow.", "rates": "Harmonic transition-state theory, on the adsorbates' own modes less a saddle's lowest, with those under 50 cm⁻¹ raised to that, and ideal gases with their full entropy. There's no tunnelling, and equivalent paths count once. Diffusion and a molecule's landing in its adsorbed state are assumed to have no barrier. An atom joins or leaves a solid, with no barrier, as a bare adatom. On a flat face a lone one usually lies well above the solid, so the last ligand may leave more easily at a real step or island. A metal atom can also do so with one of the face's O, as at a kink, and in a further run with one halogen. Either can give etching, which may or may not be real. Where DFT's layers of a compound film's own elements, or of Al or Zn, gather into islands, atoms also pass straight between those and the solids, which can speed etching as well as growth, though a step's values are a lone adatom's. Other atoms first have to leave theirs.", "simulation": "Our own mean-field rate equations, with 15 sites a nm² and nothing fitted to measurements, ran from the clean face for up to 100 cycles. Residues can go on building up for thousands, so even a growth that isn't marked as still changing may later fall, or stop. By-products never return, one with a metal, Si or B but no C or H leaves no faster than its vapour pressure in that functional allows (where it isn't also a reactant, and the calculated solids and 100 Pa of O2 can make it up; RPBE's is often many powers of ten above the others', and can give false etching), and the face keeps its structure. In a cycle, residues stay on top and block the face, and a solid that their chemical potentials favour is only noted. The precursor was also run by itself, on the steps that all its cycles on this face share, and once more with its metal's carbides, nitrides, oxides and phosphides free to grow and one atomic layer of the film within reach. Any carbon of its own can also become graphite, with no barrier, in a third such run, and in no other. In those three its own O, and its N except on a nitride, are crowded as its other fragments are. No other solid has a surface of its own, so the model can miss the growth of an oxide that ends a real window. The cycles ended sooner only where they repeated exactly, or were very slow to integrate. Any others are marked as still changing if their deposit varied by over 5% plus 0.005 atoms a nm² in the last 30, unless they swing. A swing's mean can depend on the time steps. Bare foreign adatoms that are under 1e-20 a site name no solid, unless the face also holds islands of them, or bare carbon chains.", "crowding": "A fragment's binding weakens as in DFT's layers of it, or of one with the same two or more atoms other than H, and steeply beyond the densest, which a small cell can make too sharp for a large ligand. Any other, and NH3, is raised by the layer's spreading pressure times its van der Waals footprint, and if it's volatile by at most its binding. Any attraction in DFT's layers is left out, unless single atoms gather into islands. A gas with a calculated vapour pressure counts as volatile above 1e-4 Pa, a sharp switch that can itself start or stop the growth. Only this cycle's own layers lend their curves, so another cycle on this face may crowd the same fragment differently. A molecule that may lie on top of the layer takes almost no room, so one that evaporates slowly can pile up past a layer. A metal complex's saddle is raised as its reactants are, and any other by the mean of its two sides. There are no hydrogen bonds between unlike species, so NH3 and H2O are hindered too much. In 5678 of our rev-vdW-DF2 calculations of a fragment or a saddle in a layer of another, made after this rule was chosen, the mean rise was 0.52 eV, and 0.80 eV by this rule, whose mean error was 0.50 eV (77% of the rises' mean size). 40% of those layers were of O, CO, Cl or F, and 75% on pure metals. A full layer can jam, since a step's products need their whole size in it, which can give a false lack of growth. Growth can be very sensitive to those sizes: making one residue 7% smaller cut one cycle's a hundredfold, and giving fragments that differ only in H their own sizes, in place of one, moved some onsets by over 200 K, in several functionals alike. The model also assumes that H crowds only H, that bare metal atoms crowd only each other, that a co-reactant's own O, N, halogen, Si, B, Al or Zn species crowd only each other (but for O beside a halide or oxide precursor), and that all the rest crowd each other. In DFT's layers those groups do crowd each other. The assumption stands in for a real layer's defects and for reactions on top of it, so the groups' amounts can add up to more than a real face holds. One further run has a single group."}, "checks_against_measurements": ["This model missed our pass mark against published processes (70% of each outcome right, and temperatures within 50 K, better than guessing their median and 75% in order). So did an earlier version, whose cases guided its changes. It ran at its own doses, on flat faces, and is fitted to no case, but wasn't built blind to any. Growth counted, self-limited or not, at any temperature that the paper tried, unless one foreign solid stayed favoured. The figures are rev-vdW-DF2's. Its new cases are too few for a pass. Of 6 processes that grew the metal, it grew it in 3, but all of those are just old cases with one more dose. In 6 that grew an oxide or a nitride, it grew no metal, but nothing else either. For 7 precursors, its temperatures of decomposition were a mean 219 K from the published ones (42% of the absolute temperature; +162 K with its sign), or 120 K (23%; +40 K) if their carbon can become graphite, against 85 K for guessing their median. Many of the published ones are only upper bounds, and one is disputed. On the old cases, which are no test of the changes, it grew the metal in 19 of the 24 that did (RPBE in 4, and rev-vdW-DF2 in 2 if every adsorbate crowds every other), and wrongly in 3 of the 11 that didn't. It was off by 78 K (16%; +58 K) in 18 lowest reported temperatures of growth, against 47 K for guessing, and by 267 K (50%; +255 K) in 8 of decomposition, or 126 K (24%; +37 K) with graphite, against 86 K. Temperatures outside 50 to 650 °C count as those ends, and without graphite 9 of the 15 precursors didn't decompose below 650 °C. Most of the processes that grew the metal burn the ligands of Ru, Rh or Ir, and none confirms the model's growth from a chloride, or of a silicide or an aluminide.", "The model also missed our pass mark on published processes for Co, Cu, Ni, Pt, W and four nitrides, with no silicide or aluminide among them. They were listed beforehand, but the model was then changed after runs on closely related cycles, and a few weren't calculated. In rev-vdW-DF2 it grew the metal in 13 of 15 that did (7 if every adsorbate crowds every other, and 4 in RPBE), though two of those were only a Cu precursor's own decomposition. The count stayed at 13 until more of nitrogen's steps were added, which made it 14, but that came after these results had been seen, so the gain is no test. It grew the metal in just 2 of 12 more that had been set aside as poorer tests. It grew a conducting nitride in 2 of 10 that did, and only from 450 °C. Of 28 that gave an oxide, another nitride or nothing, it wrongly grew the conductor in 11 (4 with that crowding), and nothing in 14. With O₂ or O₃ as the only co-reactant, all 12 processes of Co, Cu, Ni and W really gave oxides, but it gave the metal in 7. It was off by a mean 122 K (23% of the absolute temperature; +89 K with its sign) in 11 lowest reported temperatures of growth, most of all on the nitrides, against 79 K for guessing their median. In 11 temperatures of decomposition, many only bounds and none on Cu or Ni, it was off by 264 K (51%; +264 K), or 135 K (26%; +84 K) with graphite, against 66 K. Those figures count as 650 °C the 2 that didn't grow below that, and the 7 that didn't decompose (1 with graphite).", "Against the tabulated enthalpies of 26 whole reactions of 12 precursors (halides, carbonyls and RuO₄), for each molecule of precursor, the mean absolute error was 1.57 eV (47% of the mean size) in rev-vdW-DF2, 1.59 (47%) in r²SCAN+rVV10, 1.94 (57%) in optB88-vdW and 1.76 (52%) in RPBE. Every one was too far uphill in every method, so the methods' spread doesn't show this error. VASP repeated three of them in all but RPBE, and was a further 0.05 to 0.36 eV uphill (2% to 13% of the error). In rev-vdW-DF2, 93 differences between them of over 0.3 eV (5.1 on average) were 15% off, and 95% had the right sign. So rev-vdW-DF2 missed our pass mark (0.5 eV and 15%). For 3 that burn two precursors' ligands, the mean absolute error was 5.53 eV (8.9% of the mean size) in rev-vdW-DF2, 4.46 (7.1%) in r²SCAN+rVV10, 5.67 (9.1%) in optB88-vdW and 4.88 (7.8%) in RPBE. So rev-vdW-DF2 missed our pass mark (the same).", "Against 15 barriers of small molecules on Ru, Rh, Ir and NiAl, derived from measurements (three are those of functionals that match molecular beams, one of them RPBE), the mean absolute error was 0.41 eV (46% of the mean size) in rev-vdW-DF2, 0.50 (55%) in r²SCAN+rVV10, 0.35 (39%) in optB88-vdW and 0.16 (18%) in RPBE. On average rev-vdW-DF2 put the 7 from the gas 0.56 eV (77%) too low, the 5 splittings on the surface 0.29 eV (31%) too low and the 3 recombinations 0.28 eV (22%) too high. In rev-vdW-DF2, 29 differences between them of over 0.2 eV (0.87 on average) were 58% off, and 86% had the right sign. So rev-vdW-DF2 missed our pass mark (0.2 eV and 25%, with differences under 50% off and 85% right in sign). RPBE met it. Trends between faces are barely tested. No measured case had a halogen, a precursor or a large ligand, or was on Mo or a silicide.", "Against 9 binding energies of H, O and small molecules on Ru, Rh and Ir, derived from measurements, the mean absolute error was 0.33 eV (29% of the mean size) in rev-vdW-DF2, 0.49 (43%) in r²SCAN+rVV10, 0.33 (29%) in optB88-vdW and 0.29 (25%) in RPBE. In rev-vdW-DF2, all of them were too strong. RPBE's error is mostly that of NH₃ and two alkanes, which it binds too weakly or not at all. In rev-vdW-DF2, 7 differences between them of over 0.2 eV (0.61 on average) were 25% off, and 100% had the right sign. So rev-vdW-DF2 missed our pass mark (0.2 eV and 25%, with differences under 50% off and 85% right in sign). Trends between faces are barely tested. No measured case had a halogen, a precursor or a large ligand, or was on Mo or a compound."], "this_network": {"fragments": 24, "steps": {"with a saddle": 25, "with no saddle on their lowest proposed path": 3, "with an estimated top": 1, "dropped, since a fragment of theirs falls apart by itself": 3}, "layers": 4}, "how_steps_are_given": "Each functional's list is the reaction energy and the barrier (electronic, in eV), and log10 of the rate constant per second at 200, 300 and 400 °C. All are for the bare face, and count from reactants that lie apart, so crowding changes them. A rate is the constant times each reactant's coverage, and a landing's is for one site at its dose's pressure. The bonds and the prefactor are rev-vdW-DF2's, and the prefactor goes with the electronic barrier at 300 °C. The lists of fastest steps rank only scissions, chosen transfers and desorption, and not additions or most other reverse steps, which may be faster.", "cycle": {"simulation": "rev-vdW-DF2's at 400 °C", "outcome": "no growth of Mo, with solid MoO2 favoured", "route": "A closed route for one unit of film, which doesn't run at any useful rate. It's pieced together from the commonest steps in any of that simulation's cycles, with a preference for taking up a co-reactant and for ordinary by-products.", "net": {"reaction": "MoF6(g) + 3 H2O(g) → Mo(s) + 3/2 O2(g) + 6 HF(g)", "electronic energy, and free energy at 200, 300 and 400 °C with each gas at 1 bar, in eV": {"rev-vdW-DF2": [8.71, 6.2, 5.72, 5.24], "r²SCAN+rVV10": [8.99, 6.48, 6.0, 5.52], "optB88-vdW": [9.03, 6.52, 6.04, 5.55], "RPBE": [8.22, 5.71, 5.23, 4.74]}, "agreement": "The functionals agree on the sign at 300 °C, where they differ by up to 0.81 eV, or 14% of its mean size.", "by_other_methods": {"about": "Enthalpy at 298 K, partly from measurement. The gases and the solid's free atoms are in each method, in Gaussians, with rev-vdW-DF2's vibrations. The atoms condense by their elements' measured enthalpies of sublimation (CRC Handbook, 2000), and a compound forms from its elements in rev-vdW-DF2. It has no spin–orbit coupling, whose lowering of a heavy atom would put deposition further downhill. No rate or simulation uses it. Against the tabulated enthalpies of 12 reductions of gaseous halides and oxides by H₂, the mean absolute error was 0.46 eV (20% of the mean size) in ωB97M-V, 0.55 (23%) in ωB97M(2) and 0.35 (15%) in CCSD(T). So ωB97M-V missed our pass mark (0.5 eV and 15%). On the 26 reactions by which the slabs' methods were checked, the mean absolute error was 0.72 eV (21% of the mean size) in ωB97M-V, 0.85 (25%) in ωB97M(2) and 0.32 (9.4%) in CCSD(T). On the 3 that burn ligands, the mean absolute error was 1.68 eV (2.7% of the mean size) in ωB97M-V, 1.68 (2.7%) in ωB97M(2) and 0.32 (2.1%) in CCSD(T) (on the 1 that gave a value). No scored case had Rh or Ir.", "enthalpy_at_25_°C_eV": {"CCSD(T)": 6.49, "ωB97M-V": 6.82, "ωB97M(2)": 7.16}}}, "doses": [{"dose": "MoF6", "sum": "MoF6(g) → Mo(s) + 6 F*", "steps": [{"step": "MoF6(g) → MoF6*", "rev-vdW-DF2": [-3.25, 0.0, 3.7, 3.7, 3.7], "r²SCAN+rVV10": [-4.07, 0.0, 3.7, 3.7, 3.7], "optB88-vdW": [-3.51, 0.0, 3.7, 3.7, 3.7], "RPBE": [-2.6, 0.0, 3.7, 3.7, 3.7]}, {"step": "MoF6* → MoF5* + F*", "rev-vdW-DF2": [-2.36, 0.08, 10.4, 10.5, 10.6], "r²SCAN+rVV10": [-2.43, 0.0, 12.9, 12.7], "optB88-vdW": [-2.21, 0.06, 10.6, 10.7, 10.8], "RPBE": [-1.73, 0.35, 7.5, 8.1, 8.6], "bonds_at_the_saddle": "Mo–F 2.20 Å", "log10_prefactor": 11.2}, {"step": "MoF5* → MoF3* + 2 F*", "note": "Its lowest proposed path had no saddle. Any further barrier is the height of a pose on that path over the lowest one. In DFT further bonds parted beyond its top. No minimum was found for MoF4*, whose pieces stand for it.", "rev-vdW-DF2": [-2.02, 0.1], "r²SCAN+rVV10": [-1.79, 0.13], "optB88-vdW": [-2.01, 0.12], "RPBE": [-2.52, 0.15], "log10_prefactor": 14.0}, {"step": "MoF3* → MoF2* + F*", "rev-vdW-DF2": [0.0, 0.18, 11.0, 11.3, 11.5], "r²SCAN+rVV10": [0.08, 0.24, 10.3, 10.8, 11.1], "optB88-vdW": [-0.01, 0.17, 11.1, 11.4, 11.6], "RPBE": [-0.1, 0.1, 11.8, 12.0, 12.1], "bonds_at_the_saddle": "Mo–F 3.01 Å", "log10_prefactor": 12.9}, {"step": "MoF2* → MoF* + F*", "rev-vdW-DF2": [0.12, 0.29, 9.8, 10.4, 10.8], "r²SCAN+rVV10": [0.23, 0.38, 8.9, 9.6, 10.1], "optB88-vdW": [0.1, 10.0, 10.5, 10.9], "RPBE": [0.02, 0.21, 10.7, 11.1, 11.4], "bonds_at_the_saddle": "Mo–F 3.20 Å"}, {"step": "MoF* → Mo* + F*", "rev-vdW-DF2": [0.3, 0.48, 7.8, 8.7, 9.3], "r²SCAN+rVV10": [0.43, 0.6, 6.5, 7.7, 8.4], "optB88-vdW": [0.27, 0.45, 8.1, 8.9, 9.5], "RPBE": [0.21, 0.42, 8.5, 9.2, 9.8], "bonds_at_the_saddle": "Mo–F 3.62 Å", "log10_prefactor": 12.9}, {"step": "Mo* → Mo(s)", "reaction_energy_eV": {"rev-vdW-DF2": -0.21, "r²SCAN+rVV10": -0.24, "optB88-vdW": -0.19, "RPBE": -0.17}}]}, {"dose": "H2O", "sum": "3 H2O(g) + 6 F* → 3/2 O2(g) + 6 HF(g)", "steps": [{"step": "H2O(g) → H2O*", "times": "3", "rev-vdW-DF2": [-0.77, 0.0, 5.3, 5.2, 5.2], "r²SCAN+rVV10": [-0.89, 0.0, 5.3, 5.2, 5.2], "optB88-vdW": [-0.77, 0.0, 5.3, 5.2, 5.2], "RPBE": [-0.41, 0.0, 5.3, 5.2, 5.2]}, {"step": "H2O* + O* → 2 OH*", "times": "3", "rev-vdW-DF2": [-0.44, 0.0], "r²SCAN+rVV10": [-0.56, 0.0], "optB88-vdW": [-0.51, 0.0], "RPBE": [-0.54, 0.0], "bonds_at_the_saddle": "O–H 1.13 Å, H–O 1.32 Å"}, {"step": "OH* + F* → HF* + O*", "times": "6", "rev-vdW-DF2": [0.89, 1.11, 1.5, 3.6, 5.0], "r²SCAN+rVV10": [0.95, 1.17, 0.9, 3.0, 4.5], "optB88-vdW": [1.0, 1.19, 0.7, 2.9, 4.4], "RPBE": [1.15, 1.35, -1.0, 1.5, 3.2], "bonds_at_the_saddle": "F–H 0.95 Å, H–O 2.31 Å", "log10_prefactor": 13.3}, {"step": "HF* → HF(g)", "times": "6", "rev-vdW-DF2": [0.53, 0.53, 9.0, 9.9, 10.5], "r²SCAN+rVV10": [0.64, 0.64, 7.8, 8.9, 9.7], "optB88-vdW": [0.52, 0.52, 9.0, 9.9, 10.6], "RPBE": [0.26, 0.26, 11.9, 12.3, 12.6], "log10_prefactor": 14.5}, {"step": "2 O* → O2(g)", "times": "3/2", "note": "No minimum was found for O2*, whose pieces stand for it.", "rev-vdW-DF2": [7.51, 7.51, -62.7, -48.8, -39.1], "r²SCAN+rVV10": [7.72, 7.72, -64.9, -50.7, -40.7], "optB88-vdW": [7.55, 7.55, -63.1, -49.2, -39.4], "RPBE": [6.36, 6.36, -50.4, -38.7, -30.5], "log10_prefactor": 17.2}]}]}, "competing_reactions": {"fastest_steps_of_each_reactant_and_ligand": {"MoF6*": [{"step": "MoF6* → MoF5* + F*", "values": "as above"}, {"step": "MoF6* + H* → MoF5* + HF*", "note": "Its top isn't a converged saddle, but is held where a learned potential's was. In DFT further bonds parted beyond its top.", "rev-vdW-DF2": [-0.85, 8.2, 8.7, 9.1], "r²SCAN+rVV10": [-0.84, 0.02, 10.9, 11.0, 11.0], "optB88-vdW": [-0.62, 0.25, 8.5, 8.9, 9.3], "RPBE": [-0.18, 0.59, 4.9, 6.0, 6.8], "log10_prefactor": 11.1}, {"step": "MoF6* → MoF6(g)", "rev-vdW-DF2": [3.25, 3.25, -20.0, -14.2, -10.0], "r²SCAN+rVV10": [4.07, 4.07, -28.7, -21.3, -16.1], "optB88-vdW": [3.51, 3.51, -22.8, -16.4, -12.0], "RPBE": [2.6, 2.6, -13.2, -8.5, -5.2], "log10_prefactor": 14.4}], "H2O*": [{"step": "H2O* + O* → 2 OH*", "values": "as above"}, {"step": "H2O* → OH* + H*", "rev-vdW-DF2": [-1.06, 0.47, 9.2, 9.8, 10.2], "r²SCAN+rVV10": [-1.2, 0.54, 8.5, 9.2, 9.7], "optB88-vdW": [-1.12, 0.47, 9.2, 9.8, 10.2], "RPBE": [-0.94, 0.56, 8.2, 8.9, 9.5], "bonds_at_the_saddle": "O–H 1.32 Å", "log10_prefactor": 13.9}, {"step": "H2O* → H2O(g)", "rev-vdW-DF2": [0.77, 0.77, 7.4, 8.6, 9.5], "r²SCAN+rVV10": [0.89, 0.89, 6.1, 7.6, 8.6], "optB88-vdW": [0.77, 0.77, 7.4, 8.7, 9.5], "RPBE": [0.41, 0.41, 11.2, 11.8, 12.2], "log10_prefactor": 15.4}]}, "the_precursor_alone": {"about": "One dose and purge of the precursor on the clean face at 400 °C, in rev-vdW-DF2's simulation.", "gases_given_off_less_taken_up_per_nm2": {"MoF5(g)": 46, "MoF6(g)": -42, "MoF4(g)": 0.0057}, "left_on_each_nm2": {"F*": 20, "Mo*": 0.97}, "doubt": "For its gases to leave at 400 °C, the model's crowding has to weaken their binding: MoF5's by at least 2.2 eV. On a real face they may stay, or react in another way.", "one_of_its_routes": "MoF6(g) → MoF5(g) + F*", "steps": [{"step": "MoF6(g) → MoF6*", "values": "as above"}, {"step": "MoF6* → MoF5* + F*", "values": "as above"}, {"step": "MoF5* → MoF5(g)", "rev-vdW-DF2": [4.95, 4.95, -33.0, -24.0, -17.7], "r²SCAN+rVV10": [5.63, 5.63, -40.2, -29.9, -22.7], "optB88-vdW": [5.0, 5.0, -33.5, -24.4, -18.0], "RPBE": [3.46, 3.46, -17.2, -10.9, -6.5], "log10_prefactor": 19.5}]}, "by_thermodynamics": {"about": "Each reactant's most favourable overall reaction by itself or with the film, whatever its rate, among the calculated solids and this network's gases, by rev-vdW-DF2's free energy at 300 °C.", "MoF6": "none", "H2O": {"reaction": "1/2 Mo(s) + H2O(g) → 1/2 MoO2(s) + H2(g)", "electronic energy, and free energy at 200, 300 and 400 °C with each gas at 1 bar, in eV": {"rev-vdW-DF2": [-0.71, -0.67, -0.63, -0.59], "r²SCAN+rVV10": [-0.76, -0.72, -0.67, -0.63], "optB88-vdW": [-0.9, -0.86, -0.81, -0.77], "RPBE": [-0.23, -0.19, -0.15, -0.11]}, "agreement": "The functionals agree on the sign at 300 °C, where they differ by up to 0.66 eV, or 117% of its mean size."}}, "decomposition_in_the_gas": {"method": "Single points in Gaussian bases in our DFT code, on PBE0-D3(BJ) structures, for the single steps that a search with the learned potential OrbMol-v2 found likeliest. Saddles have transition-state theory's rates, and bonds that break without one a ceiling, from rejoining at every collision. The rates are for 10 Pa of the vapour in 100 Pa of N2, and are forward ones alone, so less is lost where the products rejoin. Surfaces, chains and routes of several steps aren't counted, and can be far faster. Against 5 measured rates of silanes' and aluminium alkyls' eliminations at high pressure, the rates were off by a mean factor of 18.1 in ωB97M-V, 19.8 in PBE0-D3(BJ) and 86.0 in r²SCAN-D4. As free-energy barriers, in ωB97M-V, 8 differences between them of over 0.2 eV (0.68 on average) were 29% off, and 100% had the right sign. So ωB97M-V missed our pass mark (tenfold, with differences under 50% off and 85% right in sign). No transition metal's rate was checked, nor the slowing at low pressure. These rates aren't in the simulation.", "MoF6": {"fastest_at_400_°C": "MoF6 → MoF5 + F", "log10 of a ceiling on the calculated channels' forward rate per second at 200, 300 and 400 °C": {"ωB97M-V": [-19.4, -12.8, -8.2], "PBE0-D3(BJ)": [-20.0, -13.2, -8.6], "r²SCAN-D4": [-26.0, -18.2, -12.8], "ωB97M(2)": [-21.4, -14.5, -9.6], "CCSD(T)": [-19.9, -13.2, -8.6]}}, "H2O": {"fastest_at_400_°C": "H2O → OH + H", "log10 of a ceiling on the calculated channels' forward rate per second at 200, 300 and 400 °C": {"ωB97M-V": [-45.4, -36.0, -29.4], "PBE0-D3(BJ)": [-44.1, -35.0, -28.5], "r²SCAN-D4": [-44.1, -34.9, -28.5], "ωB97M(2)": [-45.7, -36.3, -29.6], "CCSD(T)": [-45.7, -36.3, -29.6]}}}}, "simulated_growth": {"about": "Simulated every 25 °C. Growth is the metal's atoms a nm² in the last cycle, and counts from 0.15. It's unlimited, as in chemical vapour deposition, if it's over 30 or if a dose of the precursor by itself still deposits over a quarter as much after 200 to 1,900 s of it, on the shared steps, which lack any traps or routes that this cycle's add. That deposit may then still be changing, by tenfold or more. What one reactant deposits otherwise is named at about that share, and etching is a net loss of the metal. Such rates assume an endless supply of gas. Self-limited growth needn't be saturated, since the cycle may clear the residues that stop a reactant by itself. A window is where growth is self-limited, the metal's share of the deposit is within 9 at.% of the film's, the precursor doesn't go on depositing with its residues, and no foreign solid is named. One is named only if it's favoured at the end of every dose (in unlimited growth, of the precursor's), among the elements and the incomplete set of compounds, nearly all binary, that were calculated. The face also has to hold over one atom a nm² of each of its foreign elements, even if only in whole ligands, so a solid may be favoured within a window too. Of several, the one that gains most for each of its atoms is named, though another may be more stable. All four functionals put every checked deposition from a halide, a carbonyl or RuO4 too far uphill, by about half of its enthalpy's mean size, so a lack of growth, or etching, may be false even where they agree.", "doubt": "MoO2 leaves as fast as its vapour pressure in the model allows at 600 to 650 °C in RPBE. That rate is an upper bound, and the pressure can be several powers of ten off, so any etching, onset or end of growth there is unsure. Up to 400 °C the film is etched as MoF5 in only some functionals (175 to 325 °C in RPBE), so that may be their error. Up to 400 °C the film is etched as MoF4 in only some functionals (350 to 400 °C in RPBE), so that may be their error. Near or below the simulated amounts of F* and O*, DFT's layers rebuild the face or react, so their saturation is unsure, and a real face may go on reacting.", "rev-vdW-DF2": {"outcomes": {"50 to 75 °C": "no growth of Mo", "100 °C": "no growth of Mo, with solid MoF3 favoured", "125 to 650 °C": "no growth of Mo, with solid MoO2 favoured"}, "°C": [100, 150, 200, 250, 300, 350, 400], "Mo in a cycle": [0, 0, 0, 0, 0, 0, 0], "Mo from the precursor alone": [0, 0, 0, 0, 0, 0, 0], "at_400_°C_where_the_cycles_give_no_growth": {"left_on_each_nm2": {"O*": 24, "Mo*": 0.97}}}, "r²SCAN+rVV10": {"outcomes": {"50 to 125 °C": "no growth of Mo, with solid MoF3 favoured", "150 to 650 °C": "no growth of Mo, with solid MoO2 favoured"}, "°C": [100, 150, 200, 250, 300, 350, 400], "Mo in a cycle": [0, 0, 0, 0, 0, 0, 0], "Mo from the precursor alone": [0, 0, 0, 0, 0, 0, 0], "at_400_°C_where_the_cycles_give_no_growth": {"left_on_each_nm2": {"O*": 24, "Mo*": 0.56}}}, "optB88-vdW": {"outcomes": {"50 to 75 °C": "no growth of Mo, with solid MoF3 favoured", "100 to 650 °C": "no growth of Mo, with solid MoO2 favoured"}, "°C": [100, 150, 200, 250, 300, 350, 400], "Mo in a cycle": [0, 0, 0, 0, 0, 0, 0], "Mo from the precursor alone": [0, 0, 0, 0, 0, 0, 0], "at_400_°C_where_the_cycles_give_no_growth": {"left_on_each_nm2": {"O*": 24, "Mo*": 1.2}}}, "RPBE": {"outcomes": {"50 °C": "no growth of Mo", "75 to 150 °C": "no growth of Mo, with solid MoF3 favoured", "175 to 400 °C": "etching", "425 to 600 °C": "no growth of Mo, with solid Mo4O11 favoured", "625 to 650 °C": "etching, with solid Mo4O11 favoured"}, "°C": [100, 150, 200, 250, 300, 350, 400], "Mo in a cycle": [0, -0.035, -220, -160, -130, -200, -290], "Mo from the precursor alone": [0, 0, -220, -160, -130, -200, -420], "at_150_°C_where_the_cycles_give_no_growth": {"left_on_each_nm2": {"F*": 11, "Mo*": 0.33}}}, "rev-vdW-DF2, if every adsorbate crowds every other": {"50 to 75 °C": "no growth of Mo", "100 °C": "no growth of Mo, with solid MoF3 favoured", "125 to 150 °C": "no growth of Mo, with solid MoO2 favoured", "175 to 350 °C": "etching", "375 to 425 °C": "no growth of Mo, with solid MoO2 favoured", "450 to 475 °C": "etching, with solid MoO2 favoured", "500 to 650 °C": "etching"}, "rev-vdW-DF2, if a metal atom can join or leave the film with one halogen, as at a kink": {"50 to 75 °C": "no growth of Mo", "100 to 275 °C": "etching", "300 to 650 °C": "no growth of Mo, with solid MoO2 favoured"}}, "one_simulated_cycle": {"about": "Cycle 100 of rev-vdW-DF2's simulation at 400 °C, on each nm². Only the largest amounts are given.", "doses": [{"dose": "MoF6", "gases_given_off_less_taken_up": {}, "left_after_its_purge": {"O*": 24, "Mo*": 0.97}}, {"dose": "H2O", "gases_given_off_less_taken_up": {}, "left_after_its_purge": {"O*": 24, "Mo*": 0.97}}]}, "simulated_window_up_to_400_°C": {"rev-vdW-DF2": "none", "r²SCAN+rVV10": "none", "optB88-vdW": "none", "RPBE": "none", "agreement": "No functional has one.", "rev-vdW-DF2, if every adsorbate crowds every other": "none", "rev-vdW-DF2, if a metal atom can join or leave the film with one halogen, as at a kink": "none"}}